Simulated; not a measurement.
{"formula": "LiZnSb", "space_group": "F-43m", "property": "infrared spectrum", "method": {"name": "r²SCAN, from the harmonic vibrations at Γ and the Born charges", "program": "dft", "known_error": "In our tests of r²SCAN on 200 measured infrared and Raman lines of 41 crystals, half of the frequencies were within 1.6% and nine in ten within 7%, soft ones worst, but no intensity was compared with a measurement."}, "notes": ["By symmetry, the optical modes are 2T2, seen in both Raman and infrared spectra.", "Only a few kinds of bond are examined in naming a mode's motion, so it may also stretch others.", "The lines are at their harmonic, transverse frequencies. Stability away from Γ wasn't calculated. Intensities are areas, averaged over directions and for a mole of the formula as it's written. A relative one has the largest as 100. Only the main shares of the kinetic energy are given.", "The values leave out spin–orbit coupling.", "The remaining notes are on the crystal's structure and ground state.", "The gap in r²SCAN is typically 20 to 30% too narrow, by our tests.", "With spin–orbit coupling a gap in r²SCAN is usually too narrow, so it needn't be nearer the real one than the gap without."], "caution": "The crystal's structure or ground state is in some doubt; see the notes after the results.", "structure": {"cell": {"a": 6.344}, "sites": [["Li", "4a", 0, 0, 0], ["Zn", "4b", 0.5, 0.5, 0.5], ["Sb", "4c", 0.25, 0.25, 0.25]], "relaxed_in": "r²SCAN", "starting_structure": "a calculated one from the Materials Cloud three-dimensional crystals database, as copied in the data set Massive Atomic Diversity"}, "values": {"infrared_active_lines": 2, "strongest_line_cm-1": 291, "its_intensity_km_per_mol": 597, "total_intensity_km_per_mol": 931, "highest_polar_longitudinal_frequency_cm-1": 314, "lines": [{"frequency_cm-1": 151, "symmetry": "T2", "relative_intensity": 56, "raman_active": true, "kinetic_energy": "Zn 66%, Sb 34%", "motion": "stretches Zn–Sb"}, {"frequency_cm-1": 291, "symmetry": "T2", "relative_intensity": 100, "raman_active": true, "kinetic_energy": "Li 96%", "motion": "stretches Li–Sb"}]}, "ground_state": {"method": "r²SCAN", "program": "dft", "energy_above_hull_meV_per_atom": 10, "magnetic_order": "none"}, "notes_on_the_results": {"notes": ["The Born charges, as means over directions and each element's atoms, are 1.11 for Li, 1.99 for Zn and −3.10 for Sb. A flat surface's strongest phonon polariton, at which the permittivity is −1, lies at 313 cm⁻¹.", "The remaining notes are on the crystal's structure and ground state.", "The crystal lies 10 meV per atom above another structure of this formula, one from Alexandria in space group F-43m too but with its atoms arranged differently.", "Another structure of this formula, one from the Materials Project in space group P6_3mc, lies 6 meV per atom below the crystal."]}, "run_times": {"this_property": ["r²SCAN DFPT Γ-point phonons, permittivity and Born charges with their ground state (3 atoms, 7×7×7 k-mesh, 13×13×13 k-mesh for the density and further k-points of its own for the field's response): 19 s on 4 vCPUs (AMD EPYC 9R45)."]}}